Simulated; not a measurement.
{"formula": "CoGa3", "space_group": "Cmcm", "property": "magnetic ground state among collinear orders", "method": {"name": "r²SCAN", "program": "dft", "known_error": "On metals of V to Ni other than oxides and halides in our tests, it told rightly whether a magnet has a net moment or is an antiferromagnet in 82 of 96, made strong magnets' net moments 14% too large on average, and gave moments to 13 of 22 that have no magnetic order. Its competing phases and elements may have used any of our builds. Put on one zero, their energies agreed within 0.13 meV per atom in nine of ten, but about one magnetic run in fifty ended in another state."}, "notes": ["The moments are spins alone, and a site's is that within a sphere whose radius is about 0.4 of its atom's shortest bond.", "r²SCAN puts the magnetic metals Cr, Fe and Co too low in energy beside many of their compounds, so one that has been made can seem unstable, most of all where that element is among its competing phases.", "Plain r²SCAN's moments in the antiferromagnetic metals that we tested were about right where the measured ones are large, but 1 to 2 μB too high where those are about 2 μB or less. Plain r²SCAN also gives moments, small or large, to many metals that have no magnetic order."], "caution": "Some of these results are doubtful; see the notes after them.", "values": {"magnetic_order": "antiferromagnetic", "kind_of_order_is_decided_in_this_method": true, "net_moment_μB_per_formula_unit": 0.0, "site_moments_μB": {"Co": [0.71, -0.71]}, "list_of_orders": [{"order": "the ground state's order (spins opposed in all of the Co–Co pairs at 4.40 Å and none at 4.71 Å)", "energy_meV_per_magnetic_atom": -20}, {"order": "spins opposed in none of the Co–Co pairs at 4.40 Å and all at 4.71 Å", "energy_meV_per_magnetic_atom": -13.8}, {"order": "spins opposed in half of the Co–Co pairs at 4.40 Å and none at 4.71 Å", "energy_meV_per_magnetic_atom": -9.1}, {"order": "spins opposed in half of the Co–Co pairs at 4.40 Å and all at 4.71 Å", "energy_meV_per_magnetic_atom": -6.5}, {"order": "parallel spins (0.6 μB on Co)", "energy_meV_per_magnetic_atom": 0}]}, "structure": {"cell": {"a": 3.099, "b": 8.891, "c": 8.277}, "sites": [["Co", "4c", 0, 0.2342, 0.25], ["Ga", "4c", 0, 0.9521, 0.25], ["Ga", "8f", 0, 0.3621, 0.5431]], "relaxed_in": "r²SCAN", "starting_structure": "a calculated one from the Alexandria database"}, "ground_state": {"method": "r²SCAN", "program": "dft", "energy_above_hull_meV_per_atom": 77}, "notes_on_the_results": {"notes": ["By their coarse meshes of k-points, the list's energies can be several meV off.", "The crystal lies 77 meV per atom above another structure of this formula, a measured one (COD 1536084) in space group P4_2/mnm.", "Spins are parallel out to 3.10 Å, and opposed in all of the Co–Co pairs at 4.43 Å and in none at 4.71 Å. The spins form alternating (001) layers, 4.1 Å apart.", "This is the lowest state found from 12 collinear starts. The list's distances and energies, per Co, are from rougher runs with fewer k-points, on the structure relaxed from parallel spins. With the two compared states relaxed and with the full k-points, this state lies 17.6 meV per Co below parallel spins. The list leaves out further states, from −2.1 up."]}}